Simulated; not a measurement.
{"formula": "LiAg3Np2S6", "space_group": "C2/m", "property": "electric field gradients and quadrupole couplings", "method": {"name": "r²SCAN", "program": "dft", "known_error": "In our tests on 74 crystals, none a known magnet or with a U, 83 quadrupole couplings lay typically 10% from the measured ones, but small ones can be far off, and in four salts with nearly degenerate d orbitals Fe's Mössbauer splittings were mostly 1.6 to 3 times too large."}, "notes": ["The gradients are for atoms at rest. Vzz is the tensor's principal value of largest size. A coupling is the size of eQVzz/h, for the isotope's tabulated quadrupole moment Q (Stone, IAEA, INDC(NDS)-0833, 2021). A site's number counts its element's sites in the structure's order.", "Spin–orbit coupling is left out, which can move the gradients at and beside Np. In our tests it moved some heavy elements' by next to nothing, and Bi's in Bi₂Se₃ by over half.", "The gradients are those of the magnetic state, whose order, uneven filling of the orbitals or slight distortion can give a site a gradient or an asymmetry that the structure's symmetry forbids. Where it makes a site's atoms differ, the largest is given. An NQR line leaves out the hyperfine field of that order, which would split it.", "The remaining notes are on the crystal's structure and ground state.", "A partly filled 5f shell has several states in r²SCAN, and a calculation can end in one that is up to 0.1 eV per atom above the lowest, with another gap and another ranking of the magnetic orders.", "The ground state's moments on neptunium are the spins alone, without the orbital moments that spin–orbit coupling brings. The real moments on neptunium, and their order, may be quite different, or they may vanish.", "r²SCAN puts the filled 5f levels of neptunium too high and the empty ones too low, so the real gap may be much wider than r²SCAN's.", "The ground state's two gaps alone don't show whether spin–orbit coupling has inverted the bands.", "With spin–orbit coupling a gap in r²SCAN is usually too narrow, unless the bands are inverted, so it needn't be nearer the real one than the gap without.", "r²SCAN can choose the wrong magnetic order, or give one to a crystal that really has none."], "structure": {"cell": {"a": 16.087, "b": 4.063, "c": 7.809, "beta": 100.39}, "sites": [["Li", "2a", 0, 0, 0], ["Ag", "2c", 0, 0, 0.5], ["Ag", "4i", 0.3326, 0, 0.1597], ["Np", "4i", 0.3428, 0, 0.6793], ["S", "4i", 0.168, 0, 0.095], ["S", "4i", 0.1699, 0, 0.563], ["S", "4i", 0.4952, 0, 0.2444]], "relaxed_in": "r²SCAN", "starting_structure": "a calculated one from the Alexandria database"}, "values": {"sites": {"Li": {"Vzz_1e21_V_per_m2": 0.022, "asymmetry": 0.66, "Vzz_axis": "at 33° to its shortest bond (to S)", "isotope": "7Li", "quadrupole_coupling_size_MHz": 0.021, "highest_NQR_line_MHz": 0.011}, "Ag1": {"Vzz_1e21_V_per_m2": 3.25, "asymmetry": 0.13}, "Ag2": {"Vzz_1e21_V_per_m2": -9.29, "asymmetry": 0.01}, "Np": {"Vzz_1e21_V_per_m2": null}, "S1": {"Vzz_1e21_V_per_m2": 1.44, "asymmetry": 0.63, "isotope": "33S", "quadrupole_coupling_size_MHz": 2.42, "highest_NQR_line_MHz": 1.29}, "S2": {"Vzz_1e21_V_per_m2": 1.95, "asymmetry": 0.09, "isotope": "33S", "quadrupole_coupling_size_MHz": 3.27, "highest_NQR_line_MHz": 1.64}, "S3": {"Vzz_1e21_V_per_m2": -0.99, "asymmetry": 0.24, "isotope": "33S", "quadrupole_coupling_size_MHz": 1.65, "highest_NQR_line_MHz": 0.836}}}, "ground_state": {"method": "r²SCAN", "program": "dft", "energy_above_hull_meV_per_atom": 42, "magnetic_order": "antiferromagnetic"}, "notes_on_the_results": {"notes": ["In 10²¹ V/m², Vzz comes out as +17.9 (asymmetry 0.08) at Np. That isn't given as a value, since the f shell may be partly filled, and this calculation can't be relied on for which of its orbitals are filled."]}, "run_times": {"this_property": ["r²SCAN single point with electric field gradients (24 atoms, 80 k-points, spin-polarised): 14 min on 16 vCPUs (Intel Xeon)."]}}